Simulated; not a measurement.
{"formula": "Ba10Bi7Sb3O30", "space_group": "P-1", "property": "point defect", "of": {"defect": "Cl on O's site", "site": ["O", "2i", 0.3711, 0.5729, 0.1238]}, "method": {"name": "r²SCAN supercell at one k-point, searched from several starting structures in PBEsol, relaxed in VASP, given its energies by single points in our DFT code, corrected for its size, and set against HSE06's band edges", "program": "VASP 6.6.1 for the supercells' structures, with our DFT code for their energies, our DFT code for the band edges and the permittivity, and pydefect 0.10.1 for the correction", "known_error": "Twenty donors' levels were 0.15 eV from measured ones on average, but the seven deeper than 0.1 eV were 0.4 off and the worst 1.4; formation energies were 0.5 eV off for Schottky and Frenkel pairs, nearly all in halides, and a like calculation of neutral oxygen vacancies was 0.8 eV off. All those tests but the oxygen vacancies' had VASP's energies for the supercells, and not our DFT code's. The cells weren't relaxed again in our DFT code, which would usually change the energies only slightly."}, "notes": ["Charges from +1 to −1 were calculated, in a supercell of 100 atoms whose images lie 10.5 Å apart. There, at one mean-value k-point, away from Γ, VASP relaxed 13 defect structures with PBEsol, and then, with r²SCAN, the best at each charge that the defect held. A relaxation stops, often at its first step in the second functional, once it is predicted to gain under 4 meV more in the first or 8 meV in the second, and that gain is counted. One that runs out of steps may have up to 50 meV left. The size correction (after Kumagai and Oba) uses a static permittivity of 29 to 35 by axis. Of three sites it is on the one that is lowest at a charge of +1, by 0.05 and 0.30 eV in PBEsol. Its other charges were started only there, and on another site its levels may differ. Of the 15 sites that O has, only three were calculated.", "Only the nearest neighbours are listed, so longer bonds may be left out."], "caution": "Some of these results are doubtful; see the notes after them.", "structure": {"cell": {"a": 6.1, "b": 10.535, "c": 13.719, "alpha": 74.85, "beta": 76.59, "gamma": 73.22}, "sites": [["Ba", "2i", 0.0001, 0.25, 0.7437], ["Ba", "2i", 0.204, 0.1497, 0.4513], ["Ba", "2i", 0.2004, 0.6545, 0.945], ["Ba", "2i", 0.3946, 0.0508, 0.1533], ["Ba", "2i", 0.4054, 0.553, 0.6477], ["Bi", "1a", 0, 0, 0], ["Bi", "2i", 0.1951, 0.3995, 0.2023], ["Bi", "2i", 0.3973, 0.8006, 0.4022], ["Bi", "2i", 0.399, 0.3007, 0.8996], ["Sb", "1g", 0, 0.5, 0.5], ["Sb", "2i", 0.1989, 0.9017, 0.6993], ["O", "2i", -0.0101, 0.7774, 0.7216], ["O", "2i", 0.0548, 0.9415, 0.352], ["O", "2i", 0.0799, 0.9306, 0.8433], ["O", "2i", 0.118, 0.4745, 0.3561], ["O", "2i", 0.1486, 0.4739, 0.8412], ["O", "2i", 0.1622, 0.1796, 0.9225], ["O", "2i", 0.1994, 0.6306, 0.4775], ["O", "2i", 0.2741, 0.3312, 0.0514], ["O", "2i", 0.2601, 0.3455, 0.548], ["O", "2i", 0.3183, 0.8732, 0.5558], ["O", "2i", 0.3493, 0.8711, 0.043], ["O", "2i", 0.3711, 0.5729, 0.1238], ["O", "2i", 0.4032, 0.03, 0.6754], ["O", "2i", 0.4523, 0.7458, 0.7496], ["O", "2i", 0.4759, 0.7319, 0.2515]], "relaxed_in": "r²SCAN", "starting_structure": "a guess, made by putting other elements into another crystal's structure, and relaxing or resizing it with learned potentials"}, "values": {"host_band_gap_eV": 1.45, "stable_charges": [1, -1], "further_charges_may_be_stable": true, "transition_levels": [{"charges": "+1/-1", "above_valence_band_eV": 0.9, "below_conduction_band_eV": 0.55}], "formation_energy_with_fermi_level_at_valence_band_top_eV": {"+1": 1.98, "-1": 3.79}, "formation_energy_with_fermi_level_in_mid_gap_eV": 2.71, "growth_for_these_energies": {"favours_the_defect": "most", "chemical_potentials_from_elements_at_0_K_eV": {"Cl": -2.33, "O": -1.1}, "in_equilibrium_with": ["solid BaBiO₃ from the Materials Project", "solid BaBiO₂Cl from the Materials Project"]}}, "ground_state": {"method": "r²SCAN", "program": "our DFT code", "energy_above_hull_meV_per_atom": 2, "magnetic_order": "none"}, "notes_on_the_results": {"notes": ["Aligned by the mean electrostatic potential, HSE06's valence-band top lies 0.37 eV below r²SCAN's, and its conduction-band bottom 0.11 eV above r²SCAN's, whose gap is 0.97 eV with the supercell's settings. These values leave out spin–orbit coupling, which narrows the ground state's gap by 0.10 eV. Unless it is said below, a deep level stays put while those edges move, so its depth changes by that edge's shift.", "The formation energies and levels are from single points in our DFT code with r²SCAN, at the same k-point, on the structures that VASP relaxed: the perfect cell's and the defect's at charges of +1, 0 and −1. The elements' energies are our DFT code's too, as the chemical potentials are. The structures, the spins and the orbitals that decide which states count are VASP's. So are r²SCAN's own gap and band edges above.", "The level (+1/−1) is where those two charges cross, but the charge 0 may be stable between them, since not every starting structure settled in the search for a distortion that traps its electron. The charge of −1 may not be stable at all, since the state at a charge of 0 may lie lower.", "At a charge of +1, it has 2 Bi at 2.55 to 2.65 Å, 1 Ba at 2.92 Å and 1 O at 3.07 Å, where O had 2 Bi at 2.12 to 2.28 Å, 1 Ba at 2.72 Å and 1 O at 2.96 Å. At a charge of −1, it has 2 Bi at 2.61 to 2.64 Å and 2 Ba at 2.91 to 3.16 Å, where O had 2 Bi at 2.12 to 2.28 Å and 2 Ba at 2.72 to 3.06 Å.", "These energies put the crystal 2 meV per atom above its competing phases of other formulas, which is within the functional's error, so it is taken as level with them, which narrows the chemical potentials' range or fixes them.", "Not every starting structure settled in the search for a distortion that traps an electron at a charge of +1, so a lower state at a charge of 0 may have been missed.", "These further numbers aren't settled. A state at a charge of 0 isn't counted, since a carrier might trap itself more deeply. If it is counted, then by r²SCAN's own states, at +1, 0 and −1, the metastable (+1/0) lies 0.45 eV below the conduction-band bottom.", "Cl₂ and O₂ are taken as no richer than at 1000 K and 1 bar, and all else is at 0 K. The supercell's shape and volume were held, and the strain around this Cl reaches its images, so the formation energies may be too high or too low.", "The remaining notes are on the crystal's structure and ground state.", "At its size, the gap in r²SCAN is typically 20 to 40% too narrow, by our tests, and can be under half the real one."]}, "run_times": {"this_property": ["Our DFT code, r²SCAN single point (50 atoms, 16 k-points): 26 s on 16 vCPUs (Intel Xeon).", "Our DFT code, HSE06 single point with band energies (50 atoms, 8 k-points, bands at 6 k-points): 12 min on 32 vCPUs (Intel Xeon).", "Our DFT code, r²SCAN single point with band energies (50 atoms, 30 k-points, bands at 4 k-points): 21 s on 16 vCPUs (AMD EPYC).", "Our DFT code, r²SCAN DFPT Γ-point phonons, permittivity and Born charges with their ground state (50 atoms, 30 k-points, further k-points of its own for the field's response): 12 min on 16 vCPUs (AMD EPYC).", "pydefect, finite-size charge corrections, 12 runs: 2 to 4 s each on 4 vCPUs (Intel Xeon), summing to 31 s.", "Our DFT code, r²SCAN single point, 4 runs (100 atoms, 1 k-point): from 81 s to 4.1 min (spin-polarised) on 4 vCPUs (Intel Xeon), summing to 9.3 min.", "Its runs, timed or not, include those on the perfect crystal, and any on an element, but not those behind its hull of competing phases."]}}